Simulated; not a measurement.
{"formula": "C18H13NO", "space_group": "C2/c", "property": "spin–orbit splittings at the band edges", "method": {"name": "r²SCAN with spin–orbit coupling", "program": "dft", "known_error": "In our tests on 11 semiconductors with no atom heavier than tellurium, r²SCAN's split-off energies were typically 5% under the measured ones (in Carrier and Wei, arXiv:cond-mat/0403409), while its gaps are usually too narrow, and its spin splittings have had only one test against measurement (Sakano et al., arXiv:1205.3005)."}, "notes": ["The bands, and so the gap, were made self-consistent with spin–orbit coupling, with no atom moved.", "The crystal has an inversion, which with time reversal keeps every level twofold, so no band's spins are split.", "Coordinates of k are in the reciprocal axes of the conventional cell.", "The remaining notes are on the crystal's structure and ground state.", "In a crystal of molecules, the gap in r²SCAN+rVV10 was typically 35 to 45% narrower than by G₀W₀ in our tests."], "structure": {"cell": {"a": 14.212, "b": 10.575, "c": 10.217, "beta": 127.08}, "sites": [["C", "4e", 0, 0.0812, 0.25], ["C", "4e", 0, 0.8183, 0.25], ["C", "8f", 0.067, 0.4841, 0.218], ["C", "8f", 0.0683, 0.3833, 0.717], ["C", "8f", 0.0673, 0.0152, 0.3976], ["C", "8f", 0.068, 0.1163, 0.898], ["C", "8f", 0.1321, 0.4148, 0.1839], ["C", "8f", 0.1371, 0.3233, 0.6801], ["C", "8f", 0.1997, 0.4757, 0.1455], ["C", "8f", 0.2017, 0.6067, 0.1437], ["H", "4e", 0, 0.1838, 0.25], ["H", "8f", 0.1207, 0.0652, 0.5135], ["H", "8f", 0.1214, 0.1679, 1.0126], ["H", "8f", 0.1269, 0.3126, 0.1846], ["H", "8f", 0.1382, 0.2211, 0.6776], ["H", "8f", 0.2487, 0.4212, 0.1151], ["H", "8f", 0.2524, 0.3447, 0.6116], ["O", "4e", 0, 0.4174, 0.25], ["N", "4e", 0, 0.6832, 0.25]], "relaxed_in": "r²SCAN+rVV10", "starting_structure": "a measured one from the Crystallography Open Database"}, "values": {"r²SCAN_gap_without_the_coupling_eV": 2.57, "r²SCAN_gap_with_the_coupling_eV": 2.57, "valence_top_at": "near k = (0.5, 0, 0)", "conduction_bottom_at": "near k = (0.67, 0, −0.62)", "valence_spin_splitting_meV": 0, "valence_spin_splitting_coefficient_α_eV_Å": 0, "conduction_spin_splitting_meV": 0, "conduction_spin_splitting_coefficient_α_eV_Å": 0}, "ground_state": {"method": "r²SCAN+rVV10", "program": "dft", "energy_above_hull_meV_per_atom": 206, "magnetic_order": "none"}, "notes_on_the_results": {"notes": ["Without the coupling, neither edge is a threefold level that lies clear of the other bands, so no split-off energy is given.", "The remaining notes are on the crystal's structure and ground state.", "Its volume ends 6% smaller than in the measured structure from which it began. The calculation leaves out thermal and zero-point expansion."]}, "run_times": {"this_property": ["r²SCAN single point, 2 runs (66 atoms): 7 s (18 k-points) and 28 s (72 k-points) on 16 vCPUs.", "r²SCAN single point with band energies, 3 runs (66 atoms, 18 k-points): from 11 s (bands at 17 k-points) to 34 s (bands at 70 k-points) on 16 vCPUs (AMD EPYC), summing to 60 s.", "r²SCAN+SOC single point with band energies (66 atoms, 18 k-points, with a search for the band edges over many further k-points): 22 s on 16 vCPUs (AMD EPYC).", "Together these used 31 vCPU-minutes."]}}